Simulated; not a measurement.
{"formula": "MgSiAsP", "space_group": "I2_12_12_1", "property": "point defect", "of": {"defect": "C on As's site"}, "method": {"name": "r²SCAN supercell at one k-point, searched from several starting structures in PBEsol, corrected for its size, and set against HSE06's band edges", "program": "VASP 6.6.1, with our DFT code for the band edges and the permittivity, and pydefect 0.10.1 for the correction", "known_error": "Twenty-four acceptors' levels were 0.26 eV from measured ones on average, and mostly too deep; formation energies were 0.5 eV off for Schottky and Frenkel pairs, nearly all in halides, and a like calculation of neutral oxygen vacancies was 0.8 eV off."}, "notes": ["Charges from +1 to −1 were calculated, in a supercell of 48 atoms whose images lie 10.6 Å apart. There, at one mean-value k-point, away from Γ, VASP relaxed nine defect structures with PBEsol, and then, with r²SCAN, the best at each charge that the defect held. A relaxation stops, often at its first step in the second functional, once it is predicted to gain under 4 meV more in the first or 8 meV in the second, and that gain is counted. One that runs out of steps may have up to 50 meV left. The size correction (after Kumagai and Oba) uses a static permittivity of 10.3 to 10.7 by axis.", "Only the nearest neighbours are listed, so longer bonds may be left out.", "The remaining notes are on the crystal's structure and ground state.", "The gap in r²SCAN is typically 20 to 30% too narrow, by our tests."], "caution": "Some of these results are doubtful; see the notes after them.", "values": {"host_band_gap_eV": 1.89, "stable_charges": [-1], "further_charges_may_be_stable": true, "transition_levels": [], "formation_energy_with_fermi_level_at_valence_band_top_eV": {"-1": 3.18}, "formation_energy_with_fermi_level_in_mid_gap_eV": 2.23, "growth_for_these_energies": {"favours_the_defect": "most", "chemical_potentials_from_elements_at_0_K_eV": {"C": -0.32, "As": -0.06}, "in_equilibrium_with": ["solid MgSiAs₂ from the Materials Project", "solid Mg₃As₂ from the Materials Project", "solid MgAs₄ from the Materials Project", "solid SiC from the Materials Project"]}}, "structure": {"cell": {"a": 5.78, "b": 5.853, "c": 10.44}, "sites": [["Mg", "4c", 0, 0.25, 0.1172], ["Si", "4c", 0, 0.25, 0.621], ["As", "4a", 0.2838, 0, 0.25], ["P", "4b", 0.25, 0.5452, 0]], "relaxed_in": "r²SCAN", "starting_structure": "a calculated one, made by putting other elements into a structure from the Materials Project or the Crystallography Open Database and relaxing it with the learned potential PET-OMat"}, "ground_state": {"method": "r²SCAN", "program": "our DFT code", "energy_above_hull_meV_per_atom": 5, "magnetic_order": "none"}, "notes_on_the_results": {"notes": ["Aligned by the mean electrostatic potential, HSE06's valence-band top lies 0.27 eV below r²SCAN's, and its conduction-band bottom 0.06 eV above r²SCAN's, whose gap is 1.56 eV with the supercell's settings. Unless it is said below, a deep level stays put while those edges move, so its depth changes by that edge's shift.", "At a charge of −1, it has 2 Si at 1.85 Å and 2 Mg at 2.23 Å, where As had 2 Si at 2.35 Å and 2 Mg at 2.60 Å. At a charge of +1, it has 2 Si at 1.80 to 1.84 Å and 2 Mg at 2.22 Å, where As had 2 Si at 2.35 Å and 2 Mg at 2.60 Å, and 2 P atoms have moved 0.7 Å off their sites, and two P have formed a bond of 2.30 Å.", "These energies put the crystal 5 meV per atom above its competing phases of other formulas, which is within the functional's error, so it is taken as level with them, which narrows the chemical potentials' range or fixes them.", "At a charge of +1, but for the move of the valence-band top to HSE06's, holes are bound hardly more deeply than in the perfect crystal, if at all, and may lie on the host. So that charge isn't counted. Whether a charge more positive than −1 is stable isn't known, since that turns on an energy that this method can't give.", "These numbers aren't settled, and are only for information. With the Fermi level at the valence-band top, the formation energy came out at 2.69 eV at a charge of +1. Counted from the valence-band top, the runs put the level (+1/−1) at 0.24 eV."]}, "run_times": {"this_property": ["Our DFT code, r²SCAN single point (8 atoms, 72 k-points): 10 s on 4 vCPUs (AMD EPYC).", "Our DFT code, HSE06 single point with band energies (8 atoms, 4×4×4 k-mesh, bands at 3 k-points): 42 s on 16 vCPUs (AMD EPYC).", "Our DFT code, r²SCAN single point with band energies (8 atoms, 5×5×5 k-mesh, bands at 4 k-points): 11 s on 4 vCPUs (AMD EPYC).", "Our DFT code, r²SCAN DFPT Γ-point phonons, permittivity and Born charges with their ground state (8 atoms, 96 k-points, further k-points of its own for the field's response): 31 s on 16 vCPUs (AMD EPYC).", "pydefect, finite-size charge corrections, 9 runs: 2 to 3 s each on 4 vCPUs, summing to 22 s.", "Its runs, timed or not, include those on the perfect crystal, and any on an element, but not those behind its hull of competing phases."]}}